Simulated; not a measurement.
{"formula": "Cs2SrHgF6", "space_group": "Fm-3m", "property": "spin–orbit splittings at the band edges", "method": {"name": "r²SCAN with spin–orbit coupling", "program": "dft", "known_error": "In our tests on 11 semiconductors with no atom heavier than tellurium, r²SCAN's split-off energies were typically 5% under the measured ones (in Carrier and Wei, arXiv:cond-mat/0403409), while its gaps are usually too narrow, and its spin splittings have had only one test against measurement (Sakano et al., arXiv:1205.3005)."}, "notes": ["The bands, and so the gap, were made self-consistent with spin–orbit coupling, with no atom moved.", "The crystal has an inversion, which with time reversal keeps every level twofold, so no band's spins are split.", "The remaining notes are on the crystal's structure and ground state.", "The gap of a halide in r²SCAN is typically 25 to 35% too narrow, by our tests.", "With spin–orbit coupling a gap in r²SCAN is usually too narrow, so it needn't be nearer the real one than the gap without."], "structure": {"cell": {"a": 9.346}, "sites": [["Cs", "8c", 0.25, 0.25, 0.25], ["Sr", "4a", 0, 0, 0], ["Hg", "4b", 0.5, 0.5, 0.5], ["F", "24e", 0.2539, 0, 0]], "relaxed_in": "r²SCAN", "starting_structure": "a calculated one from the Alexandria database"}, "values": {"r²SCAN_gap_without_the_coupling_eV": 3.99, "r²SCAN_gap_with_the_coupling_eV": 3.87, "valence_top_at": "L", "conduction_bottom_at": "Γ", "valence_spin_splitting_meV": 0, "valence_spin_splitting_coefficient_α_eV_Å": 0, "conduction_spin_splitting_meV": 0, "conduction_spin_splitting_coefficient_α_eV_Å": 0}, "ground_state": {"method": "r²SCAN", "program": "dft", "energy_above_hull_meV_per_atom": 25, "magnetic_order": "none"}, "notes_on_the_results": {"notes": ["Without the coupling, neither edge is a threefold level that lies clear of the other bands, so no split-off energy is given."]}, "run_times": {"this_property": ["r²SCAN+SOC single point with band energies (10 atoms, 4×4×4 k-mesh, with a search for the band edges over many further k-points): 10 s on 16 vCPUs (Intel Xeon)."]}}